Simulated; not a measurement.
{"formula": "C18H16O6", "space_group": "P-1", "property": "band gap", "method": {"name": "HSE06, without phonons or spin–orbit coupling, but for the values that name the coupling", "program": "dft", "known_error": ""}, "notes": ["Coordinates of k are in the reciprocal axes of the conventional cell."], "structure": {"cell": {"a": 4.586, "b": 8.363, "c": 9.593, "alpha": 94.07, "beta": 90.09, "gamma": 98.44}, "sites": [["C", "2i", 0.0099, 0.3216, 0.2291], ["C", "2i", 0.0492, 0.485, 0.286], ["C", "2i", 0.107, 0.4051, 0.7706], ["C", "2i", 0.1658, 0.0637, 0.2276], ["C", "2i", 0.1836, 0.7262, 0.882], ["C", "2i", 0.3022, 0.4535, 0.8825], ["C", "2i", 0.3091, 0.6853, 0.4449], ["C", "2i", 0.3404, 0.6144, 0.9386], ["C", "2i", 0.461, 0.3321, 0.9411], ["H", "2i", 0.0547, 1.0057, 0.7673], ["H", "2i", 0.078, 0.2796, 0.7309], ["H", "2i", 0.1096, 0.7289, 0.4848], ["H", "2i", 0.2355, 0.066, 0.1189], ["H", "2i", 0.2161, 0.8497, 0.9276], ["H", "2i", 0.3234, 0.0096, 0.2868], ["H", "2i", 0.4038, 0.7595, 0.362], ["H", "2i", 0.4684, 0.6869, 0.5291], ["O", "2i", 0.1737, 0.2247, 0.2901], ["O", "2i", 0.2443, 0.5196, 0.3922], ["O", "2i", 0.4292, 0.1906, 0.8908]], "relaxed_in": "r²SCAN+rVV10", "starting_structure": "a measured one from the Crystallography Open Database"}, "values": {"band_gap_eV": 2.12, "gap_type": "indirect", "valence_top_at": "zone-boundary point k = (0.5, −0.5, 0.5)", "conduction_bottom_at": "zone-boundary point k = (0, 0, 0.5)", "least_direct_gap_eV": 2.48, "least_direct_gap_at": "Γ", "band_gap_with_spin_orbit_eV": 2.12}, "ground_state": {"method": "r²SCAN+rVV10", "program": "dft", "energy_above_hull_meV_per_atom": 246, "band_gap_eV": 1.46, "magnetic_order": "none"}, "notes_on_the_results": {"notes": ["Spin–orbit coupling doesn't change the gap in r²SCAN on this structure, and so is taken not to change HSE06's.", "The remaining notes are on the crystal's structure and ground state.", "Its volume ends 5% smaller than in the measured structure from which it began. The calculation leaves out thermal and zero-point expansion."]}, "run_times": {"this_property": ["HSE06 single point with band energies (40 atoms, 48 k-points, bands at 5 k-points): 38 s on 32 vCPUs (Intel Xeon).", "r²SCAN single point, 2 runs (40 atoms): 6 s (36 k-points) and 12 s (112 k-points) on 16 vCPUs (AMD EPYC).", "r²SCAN single point with band energies, 3 runs (40 atoms, 36 k-points): from 5 s (bands at 15 k-points) to 10 s (bands at 73 k-points) on 16 vCPUs (AMD EPYC), summing to 23 s.", "r²SCAN+SOC single point with band energies (40 atoms, 36 k-points, with a search for the band edges over many further k-points): 15 s on 16 vCPUs (AMD EPYC).", "Together these used 35 vCPU-minutes.", "Of these, the runs added for a study of the band edges with spin–orbit coupling (methods run: r²SCAN, r²SCAN+SOC) used 15 vCPU-minutes.", "A calculation may also rest on runs that weren't added for it."]}}